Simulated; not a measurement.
{"formula": "Ga7AlAs8", "space_group": "F-43m", "property": "a dopant's or impurity's charge states, levels and formation energy", "of": {"defect": "Si on Ga's site", "site": ["Ga", "4a", 0, 0, 0]}, "series": ["Guests on Ga's site in Ga7AlAs8 (F-43m)", "Si on Ga's site in different crystals"], "results": {"r²SCAN": {"method": {"name": "r²SCAN supercell at one k-point, searched from several starting structures in PBEsol, corrected for its size, and set against HSE06's band edges, with the energies of the states that are stable or nearly so from a larger supercell of 128 atoms at four k-points", "program": "VASP 6.6.1 for the supercells and the alignment of the band edges, and our DFT code for the host's permittivities, gap in HSE06 and competing phases, with our own scripts for the search, the relaxations and the size correction", "known_error": "As it's run here, 16 levels of single donors were 0.12 eV from measured ones on average, or 39% of their mean depth. It gave no value for 4 more, which may be the harder ones. The tests of the method as it's run here weren't blind: the calculation, and our rules for which values count, were refined after results on those cases had been seen, though nothing was fitted to them. With earlier builds and no larger supercell, a blind test missed our pass mark on 20 donors, whose depths were 0.15 eV from measured ones on average (75% of the mean depth). Formation energies were checked only for 8 interstitial 3d metals in Si, and were 0.43 eV (16%) from measured ones on average, and mostly too low.", "formation_energies": "They are VASP's, all lowered by 0.01 eV, which is our DFT code's difference from it on single points at a charge of +1, each with its own elements. That is because VASP's PAW files here are lighter."}, "values": {"host_band_gap_in_HSE06_eV": 1.48, "stable_charges": [1, 0], "transition_levels": [{"charges": "+1/0", "rests_on": "a hydrogen-like model with r²SCAN's band mass", "above_valence_band_eV": 1.48, "below_conduction_band_eV": 0.01, "kind": "shallow donor"}], "formation_energy_with_fermi_level_at_valence_band_top_eV": {"+1": -0.39, "0": 1.08, "-1": 3.28}, "formation_energy_with_fermi_level_in_mid_gap_eV": 0.35, "growth_for_these_energies": {"favours_the_defect": "most", "chemical_potentials_from_elements_at_0_K_eV": {"Si": -0.16, "Ga": -0.82}, "in_equilibrium_with": ["solid SiAs (structure by analogy)", "solid GaAs from the Materials Project"]}}, "bader_charges": {"method": "Bader's partition of r²SCAN's density in our DFT code, on VASP's structures and spins, in units of e. They are usually much smaller than formal charges.", "by_the_cell's_charge": {"+1": {"guest": 1.18, "atom_that_it_replaces": 0.77, "nearest_neighbours": [{"element": "As", "count": 4, "mean_charge": -0.81, "in_the_perfect_crystal": -0.77}]}}}, "second_code": {"method": "Our DFT code repeated the stable states in r²SCAN as single points on VASP's structures and spins, with its own PAW files and its own energies of the elements. It then searched each for a lower electronic state, with the spin free and the atoms held. The structures, the band edges, any change in a larger supercell and any hydrogen-like estimate are taken from the first calculation, so those aren't checked.", "formation_energy_from_the_elements_in_mid_gap": {"VASP_eV": 1.02, "dft_eV": 1.01, "difference_as_percent": -1.4}, "search_by_charge": {"+1": "It found no state more than 0.05 eV lower."}}}, "HSE06": {"method": {"name": "HSE06 supercell at one k-point, with the atoms relaxed from where r²SCAN left them after a search in PBEsol, and corrected for its size, with r²SCAN's changes of energy in a larger supercell of 128 atoms at four k-points", "program": "Our DFT code, after the semilocal runs in VASP 6.6.1, with our own scripts for the search, the relaxations and the size correction", "known_error": "As it's run here, 19 levels of single donors were 0.10 eV from measured ones on average, or 32% of their mean depth. It gave no value for 1 more, which may be the harder ones. The tests of the method as it's run here weren't blind: the calculation, and our rules for which values count, were refined after results on those cases had been seen, though nothing was fitted to them. With an earlier build of VASP, no larger supercell and the atoms held, a blind test missed our pass mark on 20 donors, whose depths were 0.13 eV from measured ones on average (59% of the mean depth)."}, "values": {"host_band_gap_eV": 1.48, "stable_charges": [1, 0], "transition_levels": [{"charges": "+1/0", "rests_on": "a hydrogen-like model with r²SCAN's band mass", "above_valence_band_eV": 1.48, "below_conduction_band_eV": 0.0, "kind": "shallow donor"}]}}, "DD-RSH-CAM": {"method": {"name": "DD-RSH-CAM supercell at one k-point, with the atoms relaxed from where r²SCAN left them after a search in PBEsol, and corrected for its size, with r²SCAN's changes of energy in a larger supercell of 128 atoms at four k-points", "program": "Our DFT code, after the semilocal runs in VASP 6.6.1, with our own scripts for the search, the relaxations and the size correction", "known_error": "As it's run here, 20 levels of single donors were 0.15 eV from measured ones on average, or 50% of their mean depth, and mostly too deep. The tests of the method as it's run here weren't blind: the calculation, and our rules for which values count, were refined after results on those cases had been seen, though nothing was fitted to them. With an earlier build of VASP, no larger supercell and the atoms held, a blind test missed our pass mark on 17 donors, whose depths were 0.19 eV from measured ones on average (79% of the mean depth)."}, "values": {"host_band_gap_eV": 1.71, "stable_charges": [1, 0], "transition_levels": [{"charges": "+1/0", "above_valence_band_eV": 1.66, "below_conduction_band_eV": 0.05, "doubt": "One of its states may have a widely spread carrier, so it is less sure"}]}}}, "agreement": "The functionals r²SCAN, HSE06 and DD-RSH-CAM agree that this defect can turn positive (a donor level), and that it is stable at a charge of +1 and 0. A level counts here however deep it is, and needn't dope the crystal. The one level that can be compared is (+1/0): r²SCAN, HSE06 and DD-RSH-CAM put it 100%, 100% and 97% of the way up their gaps, and differ by 3% of the gap. In r²SCAN and HSE06 it is taken as shallow, with a hydrogen-like model's depth. These results aren't independent: the hybrids start from r²SCAN's structures and spins, or from each other's, and try no other charge, and r²SCAN takes HSE06's band edges.", "formation_energy_from_the_elements_in_mid_gap": {"about": "The guest comes from its element at 0 K, and any atom that it replaces returns to its own, so no compound limits their chemical potentials. The Fermi level is in the middle of HSE06's gap, and each method has its own lowest charge there. The elements have r²SCAN's structures and magnetic orders in each method, but for weak moments and moves worth under 0.05 eV, and any change that r²SCAN found in a larger supercell is added in each. Unless it's noted otherwise, the r²SCAN and rev-vdW-DF2 values are VASP's, shifted by our DFT code's difference from it on single points in r²SCAN. The HSE06 value comes from the same code and supercells as its levels, with no dispersion forces. The rev-vdW-DF2 value comes from single points in VASP on r²SCAN's structures and spins, at each charge within 0.5 eV of the lowest in r²SCAN. HSE06's and rev-vdW-DF2's formation energies haven't been checked against measurements.", "r²SCAN": {"program": "VASP, shifted towards our DFT code", "charge": 1, "energy_eV": 1.01}, "HSE06": {"program": "our DFT code", "charge": 1, "energy_eV": 0.95, "by_charge_with_fermi_level_at_valence_band_top_eV": {"+1": 0.21}}, "rev-vdW-DF2": {"program": "VASP, shifted towards our DFT code", "charge": 1, "energy_eV": 0.83}, "agreement": {"on_the_sign": "they agree", "spread_eV": 0.18, "spread_as_percent_of_the_mean_size": 19}}, "explaining_quantities": {"about": "These are for the first supercell, and the charges that came out stable, except those whose energy is only an estimate. Each functional relaxes from the last one's structure, and stops once it's predicted to gain under 8 meV more (16 in r²SCAN, after its first step), so distances may be a few hundredths of an Å off its own minimum, or still the last one's. One k-point can split bonds that should be equal, by as much as 6% for a soft centre in a narrow gap, and so a splitting of that size doesn't show a real distortion. A guest's move off its site may be false too. Orbitals are Kohn–Sham ones at the supercell's one k-point, which misses the band edges, and count from that functional's own valence-band top with no correction for the cell's charge, so they aren't transition levels. The nearest atoms needn't all be bonded.", "host_band_edges_on_r²SCAN's_structure_with_the_mean_potentials_aligned": {"r²SCAN": {"valence_band_top_eV": 0.0, "conduction_band_bottom_eV": 1.06}, "HSE06": {"valence_band_top_eV": -0.17, "conduction_band_bottom_eV": 1.31}}, "host_static_permittivity_in_r²SCAN_principal_values": [13.1, 13.1, 13.1], "r²SCAN": {"moments_and_shares": "within VASP's atomic spheres", "nearest_atoms_of_the_replaced_atom_Å": {"As": [2.45, 2.46, 2.46, 2.46]}, "by_charge": {"+1": {"no_atom_moved_in_this_functional": true, "nearest_atoms_Å": {"As": [2.4, 2.4, 2.4, 2.4]}, "guest_off_its_site_Å": 0.0, "largest_move_of_a_host_atom_Å": 0.06, "the_cell's_moment_μB": 0, "highest_filled_orbital": {"eV": -0.26, "percent_on_the_guest": 0}, "lowest_empty_orbital": {"eV": 1.42, "percent_on_the_guest": 6}}}}, "HSE06": {"moments_and_shares": "Hirshfeld's and Voronoi's, in our DFT code", "nearest_atoms_of_the_replaced_atom_Å": {"As": [2.45, 2.46, 2.46, 2.46]}, "by_charge": {"+1": {"no_atom_moved_in_this_functional": true, "nearest_atoms_Å": {"As": [2.4, 2.4, 2.4, 2.4]}, "guest_off_its_site_Å": 0.0, "largest_move_of_a_host_atom_Å": 0.06, "the_cell's_moment_μB": 0, "highest_filled_orbital": {"eV": -0.29, "percent_on_the_guest": 1}, "lowest_empty_orbital": {"eV": 1.83, "percent_on_the_guest": 6}}}}, "DD-RSH-CAM": {"moments_and_shares": "Hirshfeld's and Voronoi's, in our DFT code", "nearest_atoms_of_the_replaced_atom_Å": {"As": [2.46, 2.46, 2.46, 2.46]}, "by_charge": {"+1": {"nearest_atoms_Å": {"As": [2.38, 2.38, 2.38, 2.38]}, "guest_off_its_site_Å": 0.0, "largest_move_of_a_host_atom_Å": 0.07, "the_cell's_moment_μB": 0, "highest_filled_orbital": {"eV": -0.29, "percent_on_the_guest": 1}, "lowest_empty_orbital": {"eV": 1.94, "percent_on_the_guest": 7}}, "0": {"nearest_atoms_Å": {"As": [2.39, 2.39, 2.39, 2.41]}, "guest_off_its_site_Å": 0.06, "largest_move_of_a_host_atom_Å": 0.11, "the_cell's_moment_μB": 1, "moment_on_the_guest_μB": 0.1, "highest_filled_orbital": {"eV": 1.53, "percent_on_the_guest": 10}, "lowest_empty_orbital": {"eV": 1.98, "percent_on_the_guest": 6}}}}}, "structure": {"host": {"relaxed_in": "r²SCAN", "relaxed_by": "our DFT code", "cell": {"a": 11.34}, "sites": [["Ga", "4a", 0, 0, 0], ["Ga", "24g", 0.0002, 0.25, 0.25], ["Al", "4b", 0.5, 0.5, 0.5], ["As", "16e", 0.3751, 0.3751, 0.3751], ["As", "16e", 0.875, 0.875, 0.875]], "starting_structure": "an ordered model of a disordered alloy, made by putting other elements into a structure from the Materials Project or the Crystallography Open Database and relaxing it with the learned potential PET-OMat"}, "defect_in_r²SCAN": {"supercell_vectors_Å": [[0.0, 11.34, 0.0], [-11.34, 0.0, 0.0], [0.0, 0.0, 11.34]], "the_16_nearest_atoms_from_the_guest_by_charge_Å": {"+1": [["As", 1.38, 1.38, -1.38], ["As", -1.38, -1.39, -1.39], ["As", -1.39, 1.39, 1.38], ["As", 1.39, -1.39, 1.38], ["Ga", 2.83, 0.04, 2.83], ["Ga", 0.04, 2.83, 2.83], ["Ga", -2.83, 2.83, -0.04], ["Ga", 2.83, -2.83, -0.04], ["Ga", -2.83, 0.04, -2.84], ["Ga", 0.04, -2.83, -2.84], ["Ga", -2.84, -0.03, 2.83], ["Ga", -0.03, -2.84, 2.83], ["Ga", -2.84, -2.83, 0.03], ["Ga", 2.84, 2.84, 0.02], ["Ga", 2.84, -0.02, -2.84], ["Ga", -0.02, 2.84, -2.84]]}}}, "notes": {"on all the methods": ["Charges from +1 to −1 were calculated, in a supercell of 64 atoms whose images lie 11.3 Å apart. There, at one mean-value k-point, away from Γ, VASP relaxed 32 defect structures with PBEsol, and then, with r²SCAN, the best at each charge that the defect held. A relaxation stops, often at its first step in the second functional, once it is predicted to gain under 4 meV more in the first or 8 meV in the second (16 after its first step), and that gain is counted. One that runs out of steps may have up to 50 meV left. The size correction (after Kumagai and Oba) uses a static permittivity of 13.1. Of the structures in PBEsol, 4 began from random distortions on the reported site, at a charge of +1. Where PBEsol left other forms near the best there, the lowest few were relaxed in r²SCAN too. Last, one in PBEsol began from the best structure of a nearby charge. That stage found no clearly lower state that is counted. Each of two sites of Ga had its own search through the charges. The numbers here are for the site Ga1, on which the defect costs least in r²SCAN, to within 0.05 eV, at a charge of +1.", "The levels on the other site are only for information, and are from r²SCAN's energies in the first supercell, counted from HSE06's valence-band top. On Ga2 it costs 0.02 eV more in mid-gap, and has (+1/0) shallow, under 0.01 eV from the conduction-band bottom by a hydrogen-like model.", "Only the nearest neighbours are listed, so longer bonds may be left out.", "An element's sites are numbered in the order in which the structure lists them.", "Every value leaves out spin–orbit coupling, which in r²SCAN narrows the host's gap by 0.10 eV (10%).", "The host was relaxed with its symmetry kept. On a coarser k-mesh that both codes took, VASP's gap with the supercell's PAW files differs from our DFT code's in HSE06 by −0.015 eV (−1.0%), and in DD-RSH-CAM by −0.066 eV (−3.8%). The conduction-band bottom is set by our DFT code's gap, so depths below it from VASP's cells would change by as much against VASP's own.", "DD-RSH-CAM's share of exact exchange comes from the electronic permittivity in r²SCAN, and wasn't made self-consistent. Fitted to the screening in the random-phase approximation on r²SCAN's bands, its inverse range is 1.20 Å⁻¹.", "The search can still miss a lower structure. In 91 settled defects of a random sample, twelve further random starting structures at each charge that they held lowered the least energy at some Fermi level by over 0.1 eV in 11, in r²SCAN's first supercell. The median of those falls was 0.4 eV (17% of the gap), and the largest 1.9 eV. Counting unstable charges too, 27 of 424 states fell by over 0.1 eV. This record's values include no such further random structures.", "To scale any error here, 0.1 eV is 6.7% of this crystal's gap in HSE06. The tests and other runs of ours that the methods' notes cite mostly used earlier builds of the programs."], "on r²SCAN": ["Aligned by the mean electrostatic potential, HSE06's valence-band top lies 0.17 eV below r²SCAN's, and its conduction-band bottom 0.25 eV above r²SCAN's, whose gap is 1.06 eV with the supercell's settings. Unless it is said below, a deep level stays put while those edges move, so its depth changes by that edge's shift.", "With r²SCAN, VASP also relaxed the states that are stable or nearly so in a larger supercell, of 128 atoms whose images lie 16.0 Å apart, and corrected them likewise. That changed their energies by +0.01 eV at +1. In that cell they and the perfect crystal were last relaxed with four k-points in place of one, which by itself changed their energies by up to 0.01 eV. The results include those changes, while the structures are the first cell's. Any other charge takes the change of the nearest one that was repeated. Counting from the valence-band top, the first cell alone gave (+1/0) shallow, under 0.01 eV from the conduction-band bottom by a hydrogen-like model.", "The level (+1/0) is shallow: no deeper state of its electron was found by a search that began in PBEsol, and a hydrogen-like model with a calculated band mass of 0.082 free-electron masses binds it by under 0.01 eV. No negative state was found to be stable in the gap (though the crossing (+1/−1) lies only 0.35 eV inside the conduction band).", "At a charge of +1, it has 4 As at 2.40 Å, where Ga had 4 As at 2.46 Å.", "At a charge of −1 it or the atoms near it can rearrange, but the best such structure that was found misses being stable by 0.71 eV where it comes nearest: it has 3 As at 2.41 Å, where Ga had 4 As at 2.46 Å (of which 1 As is now 3.65 Å away), and lies 1.4 Å off the site.", "These energies put the crystal 2 meV per atom above its competing phases of other formulas, which is within the functional's error, so it is taken as level with them, which narrows the chemical potentials' range or fixes them.", "With the Fermi level less than 0.39 eV above the valence-band top its energy is below zero, so it would form until it had pushed the Fermi level back.", "The chemical potentials rest on energies at 0 K in r²SCAN, by our DFT code, of the elements, the host and any competing phases, each relaxed within its symmetry and searched for lower magnetic states in small cells. Those phases were picked from lists of known and predicted crystals by earlier calculations and learned potentials' estimates, so one may have been missed. Unmeasured cells that seem to be only the host with a little of the guest weren't counted.", "The formation energy depends only on the difference between the two chemical potentials, and other pairs may give the same.", "The potentials depend on a compound of which our lists have no measured structure. If it isn't really so stable, the defect would usually cost less."], "on HSE06": ["Our DFT code then relaxed the perfect cell and three of the defect's structures in HSE06, on the same lattice. The perfect cell's atoms hardly moved. The valence-band top and the gap of 1.48 eV are HSE06's by our DFT code for the crystal's own cell, whose atoms were relaxed likewise, but on a k-mesh and with its symmetry kept. That hardly changed the gap.", "At each structure's end our DFT code searched for a lower electronic state, with the net spin free. The atoms were held in that search, so it can miss a state that is lower only once they have moved. For the states that count it found none more than 0.03 eV lower.", "With r²SCAN, VASP also relaxed the states that are stable or nearly so in a larger supercell, of 128 atoms whose images lie 16.0 Å apart, and corrected them likewise. That changed their energies by +0.01 eV at +1. In that cell they and the perfect crystal were last relaxed with four k-points in place of one, which by itself changed their energies by up to 0.01 eV. HSE06 wasn't run in that cell, and its energies at those charges are given the same changes. Any other charge takes the change of the nearest one that was repeated.", "As the Fermi level rises through the gap, the defect's charge goes from +1 to 0. (+1/0) is shallow: no deeper state of its electron was found, and a hydrogen-like model with a calculated band mass of 0.082 free-electron masses binds it by under 0.01 eV. No negative state was found to be stable in the gap (though the crossing (+1/−1) lies only 0.39 eV inside the conduction band).", "Counting from the valence-band top, the study from r²SCAN's energies, in the same gap, has (+1/0) shallow, under 0.01 eV from the conduction-band bottom by a hydrogen-like model.", "At a charge of +1, it has 4 As at 2.40 Å, where Ga had 4 As at 2.46 Å.", "At a charge of −1 it can rearrange, but the best such structure that was found misses being stable by 0.79 eV where it comes nearest: it has 3 As at 2.40 Å, where Ga had 4 As at 2.46 Å (of which 1 As is now 3.58 Å away), and lies 1.4 Å off the site.", "The defect's own relaxation in HSE06 gained 0.00 eV at +1, 0.00 eV at 0 and 0.02 eV at −1.", "A shallow level's depth isn't the hybrid's own, since the model takes the mass and permittivity that the study in r²SCAN used."], "on DD-RSH-CAM": ["Our DFT code then relaxed the perfect cell and three of the defect's structures in DD-RSH-CAM, on the same lattice. The perfect cell's atoms moved by up to 0.01 Å, which gained 0.00 eV, and the defect's structures were given the same moves beforehand. The valence-band top and the gap of 1.71 eV are DD-RSH-CAM's by our DFT code for the crystal's own cell, whose atoms were relaxed likewise, but on a k-mesh and with its symmetry kept. That hardly changed the gap. DD-RSH-CAM's share of exact exchange falls from 100% at short range to 9% at long range, which is the inverse of the crystal's electronic permittivity, and is half way between at 0.4 Å.", "A carrier is widely spread in the hybrid. Such an electron's level is less sure.", "At each structure's end our DFT code searched for a lower electronic state, with the net spin free. The atoms were held in that search, so it can miss a state that is lower only once they have moved. For the states that count it found none more than 0.03 eV lower.", "With r²SCAN, VASP also relaxed the states that are stable or nearly so in a larger supercell, of 128 atoms whose images lie 16.0 Å apart, and corrected them likewise. That changed their energies by +0.01 eV at +1. In that cell they and the perfect crystal were last relaxed with four k-points in place of one, which by itself changed their energies by up to 0.01 eV. DD-RSH-CAM wasn't run in that cell, and its energies at those charges are given the same changes. Any other charge takes the change of the nearest one that was repeated.", "As the Fermi level rises through the gap, the defect's charge goes from +1 to 0. (+1/0) lies 1.66 eV above the valence-band top and 0.05 eV below the conduction-band bottom. No negative state was found to be stable in the gap (though the crossing (0/−1) lies only 0.42 eV inside the conduction band).", "Counting from the valence-band top, the study from r²SCAN's energies, in HSE06's gap of 1.5 eV, has (+1/0) shallow, under 0.01 eV from the conduction-band bottom by a hydrogen-like model.", "At a charge of +1, it has 4 As at 2.38 Å, where Ga had 4 As at 2.46 Å. At a charge of 0, with one unpaired electron, it has 4 As at 2.39 Å, where Ga had 4 As at 2.46 Å.", "At a charge of −1 it can rearrange, but the best such structure that was found misses being stable by 0.42 eV where it comes nearest: it has 3 As at 2.39 Å, where Ga had 4 As at 2.46 Å (of which 1 As is now 3.54 Å away), and lies 1.4 Å off the site.", "The defect's own relaxation in DD-RSH-CAM gained 0.00 eV at +1, 0.01 eV at 0 and 0.04 eV at −1. At a charge of 0 a carrier has a wide orbital, which in so small a cell gains up to 0.15 eV too much by exchange with itself, so it may be bound that much less."]}, "run_times": ["HSE06 single point, with a search for lower states, in our DFT code (64 atoms): 180 s on 8 vCPUs (AMD EPYC).", "HSE06 relaxation, with a search for lower states, in our DFT code, 4 runs (64 atoms): 117 to 316 s each on 8 vCPUs (AMD EPYC).", "HSE06 band edges of the host in our DFT code, 2 runs (16 atoms): 17 to 40 s each on 16 vCPUs (AMD EPYC, Intel Xeon).", "HSE06 relaxation of the host's own cell in our DFT code (16 atoms): 37 s on 16 vCPUs (Intel Xeon).", "DD-RSH-CAM single point, with a search for lower states, in our DFT code (64 atoms): 259 s on 8 vCPUs (AMD EPYC).", "DD-RSH-CAM relaxation, with a search for lower states, in our DFT code, 4 runs (64 atoms): 169 to 912 s each on 8 vCPUs (AMD EPYC, Intel Xeon).", "DD-RSH-CAM band edges of the host in our DFT code (16 atoms): 20 s on 16 vCPUs (AMD EPYC).", "DD-RSH-CAM relaxation of the host's own cell in our DFT code (16 atoms): 61 s on 8 vCPUs (AMD EPYC).", "DD-RSH-CAM band edges of the host in our DFT code (16 atoms): 48 s on 8 vCPUs (AMD EPYC).", "HSE06 single point of a reference in our DFT code, 2 runs (2 to 4 atoms): 7 to 23 s each on 8 vCPUs (AMD EPYC).", "r²SCAN single point, with a search for lower states, in our DFT code, 2 runs (64 atoms): 52 to 59 s each on 8 vCPUs (AMD EPYC).", "r²SCAN single point of a reference in our DFT code, 2 runs (2 to 4 atoms): 2 to 4 s each on 8 vCPUs (AMD EPYC)."]}